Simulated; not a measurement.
{"formula": "Tl3AsSe3", "space_group": "R3m", "property": "second-order optical susceptibility", "method": {"name": "r²SCAN perturbation theory to third order, for the electrons at low frequency with the ions held, on the structure from r²SCAN+rVV10", "program": "The DFT code, with our own scripts for the figures over directions", "known_error": "In our tests on CdTe, ZnGeP₂, GaAs and ZnO, whose gaps in r²SCAN are under 1.5 eV, the largest entries were 1.2, 1.2, 1.35 and 3.2 times those measured with infrared light (ZnO's by Zu et al., arXiv:2304.14532), and a smaller entry was far rougher."}, "notes": ["The response has local fields but no excitons, and keeps r²SCAN's own gap, which is about 0.8 eV on its k-mesh, though a mesh can miss the band edges.", "d is half of χ⁽²⁾, in Voigt's notation with x along a and z along c. Symmetry, and Kleinman's at low frequency, gives the entries that aren't listed, and all change sign in the inverted crystal.", "A powder's d is Kurtz and Perry's root mean square over orientations, which ignores phase matching. The largest d is a size, without its sign.", "The tests that give the known error had no compound of Tl.", "The values leave out spin–orbit coupling.", "The remaining notes are on the crystal's structure and ground state.", "Without spin–orbit coupling, a narrow gap in r²SCAN+rVV10 of a compound of Sb, Te, Hg or Tl can be too wide as well as too narrow."], "values": {"powder_d_pm_per_V": 73.3, "largest_d_with_pump_and_harmonic_polarised_alike_pm_per_V": 94.8, "light_polarised_for_that_d": "at θ = 52° from z and φ = −30° from x", "d_pm_per_V": {"d31": -65.1, "d33": -45.9, "d22": -19.4}, "refractive_indices_for_light_polarised": {"across c": 3.322, "along c": 3.103}, "miller_ratio_pm_per_V": 0.084}, "measured": ["Measured: refractive index 3.331 (at 11000 nm, in the basal plane).", "Measured: refractive index 3.248 (at 1553 nm, along c).", "Measured: refractive index 3.38 (in the basal plane).", "Measured: refractive index 3.227 (single crystal, at 2000 nm, along c, wavelength approximate).", "Measured: refractive index 3.443 (single crystal, at 1553 nm, in the basal plane, 298 K).", "Measured: refractive index 3.142 (single crystal, at 5300 nm, along c, 298 K)."], "structure": {"cell": {"a": 9.901, "c": 7.114}, "sites": [["Tl", "9b", 0.1287, 0.8713, 0], ["As", "3a", 0, 0, 0.5905], ["Se", "9b", 0.1257, 0.8743, 0.4427]], "relaxed_in": "r²SCAN+rVV10", "starting_structure": "a calculated one from the Materials Project"}, "ground_state": {"method": "r²SCAN+rVV10", "program": "dft", "energy_above_hull_meV_per_atom": 0, "magnetic_order": "none"}, "notes_on_the_results": {"notes": ["Miller's ratio is the powder's d over the cube of the mean linear susceptibility. The run bounds its own numerical error at 0.18 pm/V in an entry of d."]}, "run_times": {"this_property": ["r²SCAN DFPT Raman tensors and χ⁽²⁾ with their ground state (7 atoms, 4×4×4 k-mesh, 9×9×9 k-mesh for the density and further k-points of its own for the field's response): 3.6 min on 16 vCPUs (AMD EPYC)."]}}